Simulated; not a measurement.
{"formula": "WSe2", "space_group": "P6_3/mmc", "property": "a dopant's or impurity's charge states, levels and formation energy", "of": {"defect": "Ag on W's site"}, "series": ["Guests on W's site in WSe2 (P6_3/mmc)", "Ag on W's site in different crystals"], "results": {"r²SCAN+rVV10": {"method": {"name": "r²SCAN+rVV10 supercell at one k-point, searched from several starting structures in PBEsol, corrected for its size, and set against HSE06's band edges, with the energies of the states that are stable or nearly so from a larger supercell of 114 atoms at four k-points", "program": "VASP 6.6.1 for the supercells and the alignment of the band edges, and our DFT code for the host's permittivities, gap in HSE06 and competing phases, with our own scripts for the search, the relaxations and the size correction", "known_error": "As it's run here, against 33 measured levels of 4d and 5d metals on a site (21 in Si or Ge), this method was 0.18 eV off on average, or 14% of the gap (35% at worst), and mostly too high, where guessing mid-gap is 26% off. Any that it didn't find in the gap (5) count as at its edge. That passed our mark. The tests of the method as it's run here weren't blind: the calculation, and our rules for which values count, were refined after results on those cases had been seen, though nothing was fitted to them. Formation energies were checked only for 8 interstitial 3d metals in Si, and were 0.43 eV (16%) from measured ones on average, and mostly too low.", "formation_energies": "They are VASP's, all raised by 0.01 eV, which is our DFT code's difference from it on single points at a charge of −1, each with its own elements. That is because VASP's PAW files here are lighter."}, "values": {"host_band_gap_in_HSE06_eV": 1.5, "stable_charges": [1, 0, -1, -2], "further_charges_may_be_stable": true, "transition_levels": [{"charges": "+1/0", "above_valence_band_eV": 0.32, "below_conduction_band_eV": 1.18}, {"charges": "0/-1", "above_valence_band_eV": 0.68, "below_conduction_band_eV": 0.82}, {"charges": "-1/-2", "above_valence_band_eV": 1.06, "below_conduction_band_eV": 0.44}], "formation_energy_with_fermi_level_at_valence_band_top_eV": {"+1": 3.48, "0": 3.79, "-1": 4.48, "-2": 5.54, "-3": 7.08}, "formation_energy_with_fermi_level_in_mid_gap_eV": 3.72, "growth_for_these_energies": {"favours_the_defect": "most", "chemical_potentials_from_elements_at_0_K_eV": {"Ag": -0.16, "W": -1.74}, "in_equilibrium_with": ["solid AgSe₂ (structure by analogy)"]}, "capture_of_a_carrier": {"check_of_the_relaxation_energy": {"method": "r²SCAN+rVV10 in VASP, on its own structures, corrected for each cell's size", "in_the_first_supercell_at_one_k_point_eV": 0.08, "in_114_atoms_with_four_k_points_eV": 0.1}, "charge_before": 0, "captures": "electron", "zero_phonon_line_eV": 0.82, "relaxation_energy_eV": 0.08, "mean_phonon_energy_meV": null, "huang_rhys_factor": null, "classical_barrier_to_nonradiative_capture_eV": null, "emission_peak_if_radiative_eV": 0.75, "emission_width_at_300_K_eV": 0.15}}, "bader_charges": {"method": "Bader's partition of r²SCAN+rVV10's density in our DFT code, on VASP's structures and spins, in units of e. They are usually much smaller than formal charges.", "by_the_cell's_charge": {"+1": {"guest": 0.32, "atom_that_it_replaces": 1.18, "nearest_neighbours": [{"element": "W", "count": 2, "mean_charge": 1.26, "in_the_perfect_crystal": 1.17}, {"element": "Se", "count": 6, "mean_charge": -0.45, "in_the_perfect_crystal": -0.59}]}, "0": {"guest": 0.31, "atom_that_it_replaces": 1.18, "nearest_neighbours": [{"element": "W", "count": 2, "mean_charge": 1.25, "in_the_perfect_crystal": 1.17}, {"element": "Se", "count": 6, "mean_charge": -0.51, "in_the_perfect_crystal": -0.59}]}, "−1": {"guest": 0.29, "atom_that_it_replaces": 1.18, "nearest_neighbours": [{"element": "W", "count": 2, "mean_charge": 1.24, "in_the_perfect_crystal": 1.17}, {"element": "Se", "count": 6, "mean_charge": -0.58, "in_the_perfect_crystal": -0.59}]}, "−2": {"guest": 0.29, "atom_that_it_replaces": 1.18, "nearest_neighbours": [{"element": "W", "count": 2, "mean_charge": 1.2, "in_the_perfect_crystal": 1.17}, {"element": "Se", "count": 6, "mean_charge": -0.61, "in_the_perfect_crystal": -0.59}]}}}, "second_code": {"method": "Our DFT code repeated the stable states in r²SCAN+rVV10 as single points on VASP's structures and spins, with its own PAW files and its own energies of the elements. It then searched each for a lower electronic state, with the spin free and the atoms held. The structures, the band edges, any change in a larger supercell and any hydrogen-like estimate are taken from the first calculation, so those aren't checked.", "levels_above_valence_band": {"(+1/0)": {"VASP_eV": 0.32, "dft_eV": 0.31, "difference_as_percent_of_the_gap": -0.7}, "(0/−1)": {"VASP_eV": 0.68, "dft_eV": 0.67, "difference_as_percent_of_the_gap": -0.6}, "(−1/−2)": {"VASP_eV": 1.06, "dft_eV": 1.07, "difference_as_percent_of_the_gap": 0.5}}, "formation_energy_from_the_elements_in_mid_gap": {"VASP_eV": 5.3, "dft_eV": 5.3, "difference_as_percent": 0.1}, "search_by_charge": {"+1": "It found no state more than 0.05 eV lower.", "0": "It found no state more than 0.05 eV lower.", "−1": "It found no state more than 0.05 eV lower.", "−2": "It found no state more than 0.05 eV lower."}}, "g0w0": {"method": "Our DFT code ran G₀W₀ from r²SCAN, without spin–orbit coupling, on the host's own cell, with a k-mesh of 5×5×2, and on the defect's closed shells, with the supercell's 54 sites and one k-point. A closed shell's quasiparticle gives the level with the atoms held, and our own code corrects that for the cell's size, taking its charge as a point. It also adds the change that treating the layers as dielectric slabs makes to r²SCAN+rVV10's level in that cell. VASP's energy of the relaxation that follows is added where an electron leaves, and subtracted where one arrives. A level that takes several electrons at once is the mean of its steps. These levels weren't converged in the cell's size or checked against measurements, and a d or f level can depend strongly on the functional from which G₀W₀ starts.", "host's_gap_eV": 1.48, "levels": {"(0/−1)": {"r²SCAN+rVV10's_level_as_percent_of_HSE06's_gap": 45, "G₀W₀'s_level_above_its_valence_band_eV": 0.72, "as_percent_of_its_gap": 49, "steps": [{"from_charge": -1, "to_charge": 0, "G₀W₀'s_level_with_the_atoms_held_eV": 0.74, "r²SCAN+rVV10's_relaxation_energy_eV": 0.08, "change_in_a_larger_supercell_eV": -0.1}]}, "(−1/−2)": {"r²SCAN+rVV10's_level_as_percent_of_HSE06's_gap": 71, "G₀W₀'s_level_above_its_valence_band_eV": 1.06, "as_percent_of_its_gap": 71, "steps": [{"from_charge": -1, "to_charge": -2, "G₀W₀'s_level_with_the_atoms_held_eV": 1.3, "r²SCAN+rVV10's_relaxation_energy_eV": 0.07, "change_in_a_larger_supercell_eV": -0.17}]}}}}, "HSE06": {"method": {"name": "HSE06 supercell at one k-point, with the atoms relaxed from where r²SCAN+rVV10 left them after a search in PBEsol, and corrected for its size, with r²SCAN+rVV10's changes of energy in a larger supercell of 114 atoms at four k-points", "program": "Our DFT code, after the semilocal runs in VASP 6.6.1, with our own scripts for the search, the relaxations and the size correction", "known_error": "As it's run here, against 33 measured levels of 4d and 5d metals on a site (21 in Si or Ge), this method was 0.12 eV off on average, or 10% of the gap (32% at worst), and mostly too high, where guessing mid-gap is 26% off. Any that it didn't find in the gap (6) count as at its edge. That passed our mark. The tests of the method as it's run here weren't blind: the calculation, and our rules for which values count, were refined after results on those cases had been seen, though nothing was fitted to them."}, "values": {"host_band_gap_eV": 1.51, "stable_charges": [1, 0, -1, -2], "transition_levels": [{"charges": "+1/0", "above_valence_band_eV": 0.31, "below_conduction_band_eV": 1.21}, {"charges": "0/-1", "above_valence_band_eV": 0.58, "below_conduction_band_eV": 0.93}, {"charges": "-1/-2", "above_valence_band_eV": 1.01, "below_conduction_band_eV": 0.5}], "capture_of_a_carrier": {"check_of_the_relaxation_energy": {"method": "r²SCAN+rVV10 in VASP, on its own structures, corrected for each cell's size", "in_the_first_supercell_at_one_k_point_eV": 0.08, "in_114_atoms_with_four_k_points_eV": 0.1}, "charge_before": 0, "captures": "electron", "zero_phonon_line_eV": 0.93, "relaxation_energy_eV": 0.1, "mean_phonon_energy_meV": 22, "huang_rhys_factor": 4.5, "classical_barrier_to_nonradiative_capture_eV": 1.71, "emission_peak_if_radiative_eV": 0.83, "emission_width_at_300_K_eV": 0.18}}}, "DD-RSH-CAM": {"method": {"name": "DD-RSH-CAM supercell at one k-point, with the atoms relaxed from where r²SCAN+rVV10 left them after a search in PBEsol, and corrected for its size, with r²SCAN+rVV10's changes of energy in a larger supercell of 114 atoms at four k-points", "program": "Our DFT code, after the semilocal runs in VASP 6.6.1, with our own scripts for the search, the relaxations and the size correction", "known_error": "As it's run here, against 31 measured levels of 4d and 5d metals on a site (21 in Si or Ge), this method was 0.17 eV off on average, or 13% of the gap (32% at worst), and mostly too high, where guessing mid-gap is 25% off. Any that it didn't find in the gap (6) count as at its edge. That passed our mark. It gave no value for 2 more. The tests of the method as it's run here weren't blind: the calculation, and our rules for which values count, were refined after results on those cases had been seen, though nothing was fitted to them."}, "values": {"host_band_gap_eV": 1.51, "stable_charges": [1, 0, -1, -2], "transition_levels": [{"charges": "+1/0", "above_valence_band_eV": 0.34, "below_conduction_band_eV": 1.17}, {"charges": "0/-1", "above_valence_band_eV": 0.58, "below_conduction_band_eV": 0.93}, {"charges": "-1/-2", "above_valence_band_eV": 1.01, "below_conduction_band_eV": 0.5}]}}}, "formation_energy_from_the_elements_in_mid_gap": {"about": "The guest comes from its element at 0 K, and any atom that it replaces returns to its own, so no compound limits their chemical potentials. The Fermi level is in the middle of HSE06's gap, and each method has its own lowest charge there. The elements have r²SCAN's structures and magnetic orders in each method, but for weak moments and moves worth under 0.05 eV, and any change that r²SCAN found in a larger supercell is added in each. Unless it's noted otherwise, the r²SCAN and rev-vdW-DF2 values are VASP's, shifted by our DFT code's difference from it on single points in r²SCAN. The HSE06 value comes from the same code and supercells as its levels, with no dispersion forces. The rev-vdW-DF2 value comes from single points in VASP on r²SCAN's structures and spins, at each charge within 0.5 eV of the lowest in r²SCAN. HSE06's and rev-vdW-DF2's formation energies haven't been checked against measurements. HSE06's value rests on elemental W, and a hybrid is poorly suited to a metal with partly filled d bands.", "r²SCAN+rVV10": {"program": "VASP, shifted towards our DFT code", "charge": -1, "energy_eV": 5.3}, "HSE06": {"program": "our DFT code", "charge": -1, "energy_eV": 5.67, "by_charge_with_fermi_level_at_valence_band_top_eV": {"+1": 5.54, "0": 5.84, "−1": 6.42, "−2": 7.43}}, "rev-vdW-DF2": {"program": "VASP, shifted towards our DFT code", "charge": -1, "energy_eV": 5.04}, "agreement": {"on_the_sign": "they agree", "spread_eV": 0.63, "spread_as_percent_of_the_mean_size": 12}}, "explaining_quantities": {"about": "These are for the first supercell, and the charges that came out stable, except those whose energy is only an estimate. Each functional relaxes from the last one's structure, and stops once it's predicted to gain under 8 meV more (16 in r²SCAN, after its first step), so distances may be a few hundredths of an Å off its own minimum, or still the last one's. One k-point can split bonds that should be equal, by as much as 6% for a soft centre in a narrow gap, and so a splitting of that size doesn't show a real distortion. A guest's move off its site may be false too. Orbitals are Kohn–Sham ones at the supercell's one k-point, which misses the band edges, and count from that functional's own valence-band top with no correction for the cell's charge, so they aren't transition levels. The nearest atoms needn't all be bonded.", "host_band_edges_on_r²SCAN+rVV10's_structure_with_the_mean_potentials_aligned": {"r²SCAN+rVV10": {"valence_band_top_eV": 0.0, "conduction_band_bottom_eV": 1.12}, "HSE06": {"valence_band_top_eV": -0.2, "conduction_band_bottom_eV": 1.3}}, "host_static_permittivity_in_r²SCAN_principal_values": [6.3, 14.6, 14.6], "r²SCAN+rVV10": {"moments_and_shares": "within VASP's atomic spheres", "nearest_atoms_of_the_replaced_atom_Å": {"Se": [2.52, 2.52, 2.53, 2.53, 2.53, 2.53]}, "by_charge": {"+1": {"no_atom_moved_in_this_functional": true, "nearest_atoms_Å": {"Se": [2.6, 2.6, 2.61, 2.62, 2.7, 2.72], "W": [3.1, 3.11]}, "guest_off_its_site_Å": 0.3, "largest_move_of_a_host_atom_Å": 0.23, "the_cell's_moment_μB": 2, "moment_on_the_guest_μB": 0.21, "highest_filled_orbital": {"eV": -0.25, "percent_on_the_guest": 1}, "lowest_empty_orbital": {"eV": 0.06, "percent_on_the_guest": 17}}, "0": {"nearest_atoms_Å": {"Se": [2.56, 2.56, 2.58, 2.6, 2.65, 3.12], "W": [2.99, 2.99]}, "guest_off_its_site_Å": 0.45, "largest_move_of_a_host_atom_Å": 0.27, "the_cell's_moment_μB": 1, "moment_on_the_guest_μB": 0.15, "highest_filled_orbital": {"eV": 0.09, "percent_on_the_guest": 15}, "lowest_empty_orbital": {"eV": 0.41, "percent_on_the_guest": 20}}, "-1": {"nearest_atoms_Å": {"Se": [2.58, 2.6, 2.61, 2.67, 2.68, 3.06], "W": [3.02, 3.02]}, "guest_off_its_site_Å": 0.39, "largest_move_of_a_host_atom_Å": 0.3, "the_cell's_moment_μB": 0, "highest_filled_orbital": {"eV": 0.53, "percent_on_the_guest": 20}, "lowest_empty_orbital": {"eV": 0.84, "percent_on_the_guest": 7}}, "-2": {"no_atom_moved_in_this_functional": true, "nearest_atoms_Å": {"Se": [2.56, 2.59, 2.64, 2.68, 2.71, 2.99], "W": [2.95, 3.02]}, "guest_off_its_site_Å": 0.42, "largest_move_of_a_host_atom_Å": 0.29, "the_cell's_moment_μB": 1, "moment_on_the_guest_μB": 0.04, "highest_filled_orbital": {"eV": 0.87, "percent_on_the_guest": 7}, "lowest_empty_orbital": {"eV": 1.07, "percent_on_the_guest": 7}}}}, "HSE06": {"moments_and_shares": "Hirshfeld's and Voronoi's, in our DFT code", "nearest_atoms_of_the_replaced_atom_Å": {"Se": [2.52, 2.52, 2.52, 2.52, 2.52, 2.52]}, "by_charge": {"+1": {"nearest_atoms_Å": {"Se": [2.6, 2.6, 2.61, 2.61, 2.7, 2.72], "W": [3.12, 3.12]}, "guest_off_its_site_Å": 0.29, "largest_move_of_a_host_atom_Å": 0.23, "the_cell's_moment_μB": 2, "moment_on_the_guest_μB": 0.25, "highest_filled_orbital": {"eV": -0.29, "percent_on_the_guest": 1}, "lowest_empty_orbital": {"eV": 0.38, "percent_on_the_guest": 13}}, "0": {"nearest_atoms_Å": {"Se": [2.55, 2.56, 2.58, 2.6, 2.65, 3.1], "W": [3.0, 3.0]}, "guest_off_its_site_Å": 0.45, "largest_move_of_a_host_atom_Å": 0.28, "the_cell's_moment_μB": 1, "moment_on_the_guest_μB": 0.16, "highest_filled_orbital": {"eV": 0.04, "percent_on_the_guest": 6}, "lowest_empty_orbital": {"eV": 0.74, "percent_on_the_guest": 15}}, "-1": {"nearest_atoms_Å": {"Se": [2.59, 2.6, 2.6, 2.67, 2.68, 3.05], "W": [3.02, 3.02]}, "guest_off_its_site_Å": 0.4, "largest_move_of_a_host_atom_Å": 0.31, "the_cell's_moment_μB": 0, "highest_filled_orbital": {"eV": 0.46, "percent_on_the_guest": 12}, "lowest_empty_orbital": {"eV": 1.23, "percent_on_the_guest": 7}}, "-2": {"nearest_atoms_Å": {"Se": [2.56, 2.6, 2.64, 2.67, 2.72, 2.99], "W": [2.97, 3.03]}, "guest_off_its_site_Å": 0.41, "largest_move_of_a_host_atom_Å": 0.3, "the_cell's_moment_μB": 1, "moment_on_the_guest_μB": 0.05, "highest_filled_orbital": {"eV": 0.87, "percent_on_the_guest": 5}, "lowest_empty_orbital": {"eV": 1.51, "percent_on_the_guest": 6}}}}, "DD-RSH-CAM": {"moments_and_shares": "Hirshfeld's and Voronoi's, in our DFT code", "nearest_atoms_of_the_replaced_atom_Å": {"Se": [2.52, 2.52, 2.52, 2.52, 2.52, 2.52]}, "by_charge": {"+1": {"nearest_atoms_Å": {"Se": [2.61, 2.61, 2.61, 2.62, 2.71, 2.72], "W": [3.12, 3.12]}, "guest_off_its_site_Å": 0.29, "largest_move_of_a_host_atom_Å": 0.23, "the_cell's_moment_μB": 2, "moment_on_the_guest_μB": 0.23, "highest_filled_orbital": {"eV": -0.27, "percent_on_the_guest": 1}, "lowest_empty_orbital": {"eV": 0.42, "percent_on_the_guest": 12}}, "0": {"nearest_atoms_Å": {"Se": [2.56, 2.57, 2.59, 2.61, 2.66, 3.1], "W": [3.0, 3.0]}, "guest_off_its_site_Å": 0.44, "largest_move_of_a_host_atom_Å": 0.28, "the_cell's_moment_μB": 1, "moment_on_the_guest_μB": 0.15, "highest_filled_orbital": {"eV": 0.09, "percent_on_the_guest": 6}, "lowest_empty_orbital": {"eV": 0.76, "percent_on_the_guest": 13}}, "-1": {"nearest_atoms_Å": {"Se": [2.6, 2.61, 2.61, 2.68, 2.69, 3.05], "W": [3.02, 3.03]}, "guest_off_its_site_Å": 0.39, "largest_move_of_a_host_atom_Å": 0.32, "the_cell's_moment_μB": 0, "highest_filled_orbital": {"eV": 0.45, "percent_on_the_guest": 9}, "lowest_empty_orbital": {"eV": 1.23, "percent_on_the_guest": 6}}, "-2": {"nearest_atoms_Å": {"Se": [2.57, 2.6, 2.65, 2.68, 2.72, 2.98], "W": [2.98, 3.04]}, "guest_off_its_site_Å": 0.4, "largest_move_of_a_host_atom_Å": 0.3, "the_cell's_moment_μB": 1, "moment_on_the_guest_μB": 0.05, "highest_filled_orbital": {"eV": 0.84, "percent_on_the_guest": 5}, "lowest_empty_orbital": {"eV": 1.48, "percent_on_the_guest": 5}}}}}, "structure": {"host": {"relaxed_in": "r²SCAN+rVV10", "relaxed_by": "our DFT code", "cell": {"a": 3.3, "c": 13.151}, "sites": [["W", "2c", "1/3", "2/3", 0.25], ["Se", "4f", "1/3", "2/3", 0.6234]], "starting_structure": "a measured one from the Crystallography Open Database"}, "defect_in_r²SCAN+rVV10": {"supercell_vectors_Å": [[9.9, 0.0, 0.0], [4.95, 8.574, 0.0], [0.0, 0.0, 13.151]], "the_16_nearest_atoms_from_the_guest_by_charge_Å": {"+1": [["Se", 1.54, -1.26, 1.68], ["Se", -0.31, 1.95, -1.69], ["Se", -0.31, 1.97, 1.69], ["Se", 1.54, -1.26, -1.7], ["Se", -1.88, -1.1, 1.59], ["Se", -1.89, -1.11, -1.61], ["W", 1.35, 2.79, -0.01], ["W", 3.1, -0.23, 0.0], ["W", -2.0, 2.87, 0.0], ["W", 1.49, -3.19, -0.01], ["W", -3.61, -0.14, -0.01], ["W", -1.92, -3.08, -0.01], ["Se", 3.01, 1.73, 1.62], ["Se", 3.0, 1.73, -1.63], ["Se", -3.55, 1.75, 1.66], ["Se", -3.55, 1.75, -1.67]], "0": [["Se", 1.47, -1.33, -1.61], ["Se", -0.41, 1.94, -1.62], ["Se", 1.35, -1.28, 1.79], ["Se", -0.43, 1.83, 1.8], ["Se", -1.96, -1.14, -1.37], ["W", 2.97, -0.3, 0.12], ["W", 1.22, 2.72, 0.12], ["Se", -2.13, -1.24, 1.91], ["W", -2.1, 2.81, 0.16], ["W", 1.37, -3.23, 0.15], ["Se", 2.91, 1.68, -1.5], ["W", -3.71, -0.23, 0.21], ["W", -2.04, -3.12, 0.21], ["Se", 2.87, 1.66, 1.76], ["Se", -3.66, 1.66, -1.48], ["Se", -0.39, -4.02, -1.49]], "-1": [["Se", -1.9, -1.09, -1.37], ["Se", 1.55, -1.31, -1.63], ["Se", -0.37, 2.0, -1.63], ["Se", 1.44, -1.27, 1.86], ["Se", -0.38, 1.89, 1.86], ["W", 3.0, -0.27, 0.13], ["W", 1.26, 2.74, 0.13], ["Se", -2.06, -1.19, 1.93], ["W", 1.43, -3.17, 0.17], ["W", -2.03, 2.82, 0.17], ["W", -3.64, -0.18, 0.22], ["W", -1.98, -3.06, 0.22], ["Se", 2.94, 1.71, -1.48], ["Se", 2.91, 1.69, 1.77], ["Se", -0.33, -3.98, -1.47], ["Se", -3.61, 1.71, -1.47]], "-2": [["Se", 1.46, -1.3, 1.66], ["Se", -0.42, 1.85, -1.76], ["Se", -0.42, 1.98, 1.7], ["Se", 1.43, -1.3, -1.86], ["Se", -1.97, -1.12, 1.47], ["W", 2.94, -0.25, -0.08], ["Se", -2.07, -1.18, -1.81], ["W", 1.22, 2.76, -0.08], ["W", 1.37, -3.14, -0.12], ["W", -2.06, 2.79, -0.08], ["W", -3.69, -0.17, -0.13], ["Se", 2.89, 1.71, 1.54], ["W", -2.06, -3.08, -0.13], ["Se", 2.87, 1.7, -1.71], ["Se", -0.37, -3.98, 1.53], ["Se", -3.67, 1.72, 1.55]]}}}, "notes": {"on all the methods": ["Charges from +3 to −5 were calculated, in a supercell of 54 atoms whose images lie 9.9 Å apart. There, at one mean-value k-point, away from Γ, VASP relaxed 119 defect structures with PBEsol, and then, with r²SCAN+rVV10, the best at each charge that the defect held. A relaxation stops, often at its first step in the second functional, once it is predicted to gain under 4 meV more in the first or 8 meV in the second (16 after its first step), and that gain is counted. One that runs out of steps may have up to 50 meV left. The size correction (after Kumagai and Oba) uses a static permittivity of 6.4 to 14.6 by axis. That correction takes the crystal as uniform, and served for the search's comparisons of sites, structures and spins in PBEsol and r²SCAN+rVV10, and for relaxation energies. For the formation energies and levels it was then replaced, in each functional and supercell, by a like correction for a Gaussian charge in a stack of dielectric slabs, one for each layer, with 0.7 Å of vacuum between them and the same overall permittivities. That includes a dipole across the nearest gap between layers, whose size was matched to the far atoms' potentials. None of the tests against measurements used the slabs. Of the structures in PBEsol, 60 began from random distortions, at charges of +2, +1, 0, −1, −2, −3 and −4, and eight of these came to no usable end. Where PBEsol left other forms near the best there, the lowest few were relaxed in r²SCAN+rVV10 too. Last, seven in PBEsol began from the best structure of a nearby charge. That stage, with its finds carried to nearby charges, lowered the first supercell's own state by 0.10 eV at +2. Since the first supercell's size can decide between close structures, five more of them, at charges of +1, 0 and −1, were relaxed in r²SCAN+rVV10 in a larger one too. No clearly lower state came of that.", "Only the nearest neighbours are listed, so longer bonds may be left out.", "Every value leaves out spin–orbit coupling, which in r²SCAN+rVV10 narrows the host's gap by 0.08 eV (7%).", "The host was relaxed with its symmetry kept. On a coarser k-mesh that both codes took, VASP's gap with the supercell's PAW files differs from our DFT code's in HSE06 by +0.019 eV (+1.3%), and in DD-RSH-CAM by +0.040 eV (+2.7%).", "DD-RSH-CAM's share of exact exchange comes from the electronic permittivity in r²SCAN, and wasn't made self-consistent. Fitted to the screening in the random-phase approximation on r²SCAN's bands, its inverse range is 1.36 Å⁻¹.", "The search can still miss a lower structure. In 91 settled defects of a random sample, twelve further random starting structures at each charge that they held lowered the least energy at some Fermi level by over 0.1 eV in 11, in r²SCAN's first supercell. The median of those falls was 0.4 eV (17% of the gap), and the largest 1.9 eV. Counting unstable charges too, 27 of 424 states fell by over 0.1 eV. This record's values include no such further random structures.", "At a charge of +2, the stage with random starts replaced the search's earlier state, for a gain of under 0.5 eV. That earlier state didn't go on to any larger supercell or hybrid, where it could be the lower. ", "To scale any error here, 0.1 eV is 6.7% of this crystal's gap in HSE06. The tests and other runs of ours that the methods' notes cite mostly used earlier builds of the programs."], "on r²SCAN+rVV10": ["Aligned by the mean electrostatic potential, HSE06's valence-band top lies 0.20 eV below r²SCAN+rVV10's, and its conduction-band bottom 0.18 eV above r²SCAN+rVV10's, whose gap is 1.12 eV with the supercell's settings. Unless it is said below, a deep level stays put while those edges move, so its depth changes by that edge's shift.", "With r²SCAN+rVV10, VASP also relaxed the states that are stable or nearly so in a larger supercell, of 114 atoms whose images lie 14.4 Å apart, and corrected them likewise. That changed their energies by +0.17 eV at +1, +0.15 eV at 0, +0.05 eV at −1, −0.12 eV at −2, −0.20 eV at −3 and −0.37 eV at −4. In that cell they and the perfect crystal were last relaxed with four k-points in place of one, which by itself changed their energies by up to 0.02 eV. The results include those changes, while the structures and the relaxation that follows a capture are the first cell's. Any other charge takes the change of the nearest one that was repeated. Counting from the valence-band top, the first cell alone gave (+1/0) at 0.34 eV; (0/−1) at 0.78 eV; (−1/−2) at 1.23 eV. A still larger cell might move (0/−1) and (−1/−2) by up to as much again, either way.", "At a charge of −2, with one unpaired electron and 63% of the atoms' spin on three W, it has 6 Se at 2.56 to 2.99 Å and 2 W at 2.95 to 3.02 Å, where W had 6 Se at 2.53 Å, and lies 0.4 Å off the site. At a charge of −1, it has 6 Se at 2.58 to 3.06 Å and 2 W at 3.02 Å, where W had 6 Se at 2.53 Å, and lies 0.4 Å off the site. At a charge of 0, with one unpaired electron and 71% of the atoms' spin on one Ag and four Se, it has 6 Se at 2.56 to 3.12 Å and 2 W at 2.99 Å, where W had 6 Se at 2.53 Å, and lies 0.5 Å off the site. At a charge of +1, with two unpaired electrons and 81% of the atoms' spin on one Ag and six Se, it has 6 Se at 2.60 to 2.72 Å and 2 W at 3.11 Å, where W had 6 Se at 2.53 Å and 2 W at 3.30 Å, and lies 0.3 Å off the site.", "At a charge of 0 the defect can capture an electron from the conduction-band bottom, which frees 0.82 eV. The atoms then move, by 1.6 amu^½ Å in mass-weighted distance, and give 0.08 eV to phonons, so the emission peaks at 0.75 eV. They relax too little within the cell for the phonons' energy to be told from noise, but by a classical estimate the band is 0.15 eV wide at half its height at 300 K. As it came, that energy is 21 meV, for a Huang–Rhys factor of 3.6, which is only for information. The two states' parabolas cross 1.8 eV up, which is the classical barrier to capture without light. Any error in HSE06's gap passes into these energies. This isn't the light of a transition within Ag's own d or f shells, which wasn't calculated. With so little relaxation the barrier can't be told from noise either. In our tests of an earlier version of this method in GaN, emission peaks were 0.15 to 0.9 eV too low, or 4 to 26% of its gap.", "Each layer's mean position in its plane was held, since in a supercell one defect can make whole layers slide, as it couldn't in a large crystal. Where Ag has a partly filled d or f shell, its levels are less sure, since r²SCAN misplaces such a shell. The spin isn't settled, since in the first supercell, with no unpaired electrons the charge of +1 lies only about 0.01 eV higher than with two; and with three unpaired electrons the charge of 0 lies only about 0.08 eV higher than with one; and with two unpaired electrons the charge of −1 lies only about 0.01 eV higher than with none; and with three unpaired electrons the charge of −2 lies only about 0.05 eV higher than with one. At a charge of +2 a state with one unpaired electron lay lowest in PBEsol, but had some of its charge in a band. So the one that was kept, with three unpaired electrons, may be an excited state, and that charge more stable than it seems. No sure result came of the search for a distortion that traps a hole at a charge of −1, so a lower state at a charge of 0 may have been missed.", "These further numbers aren't settled. At a charge of 0 the search for a trapped hole found one that is bound by 0.78 eV, but its level reached the gap's other edge, where this method can't follow it. The distortion that traps the hole costs 0.03 eV, so that its light would peak at 0.69 eV.", "These numbers aren't settled, and are only for information. With the Fermi level at the valence-band top, the formation energy came out at 8.92 eV at a charge of −4 and 11.64 eV at −5.", "No formation energy is given at a charge of +2, where the spin that lay lowest in PBEsol had some of its charge in a band, so that the one that was kept may be an excited state.", "The chemical potentials rest on energies at 0 K in r²SCAN+rVV10, by our DFT code, of the elements, the host and any competing phases, each relaxed within its symmetry and searched for lower magnetic states in small cells. Those phases were picked from lists of known and predicted crystals by earlier calculations and learned potentials' estimates, so one may have been missed. Unmeasured cells that seem to be only the host with a little of the guest weren't counted.", "The formation energy depends only on the difference between the two chemical potentials, and other pairs may give the same.", "The potentials depend on a compound of which our lists have no measured structure. If it isn't really so stable, the defect would usually cost less."], "on HSE06": ["Our DFT code then relaxed the perfect cell and 15 of the defect's structures in HSE06, on the same lattice but without dispersion forces. The perfect cell's atoms moved by up to 0.01 Å, which gained 0.03 eV, and the defect's structures were given the same moves beforehand. The valence-band top and the gap of 1.51 eV are HSE06's by our DFT code for the crystal's own cell, whose atoms were relaxed likewise, but on a k-mesh and with its symmetry kept. That widened the gap by 0.01 eV.", "At each structure's end our DFT code searched for a lower electronic state, with the net spin free. The atoms were held in that search, so it can miss a state that is lower only once they have moved. For the states that count it found none more than 0.03 eV lower.", "With r²SCAN+rVV10, VASP also relaxed the states that are stable or nearly so in a larger supercell, of 114 atoms whose images lie 14.4 Å apart, and corrected them likewise. That changed their energies by +0.17 eV at +1, +0.15 eV at 0, +0.05 eV at −1, −0.12 eV at −2, −0.20 eV at −3 and −0.37 eV at −4. In that cell they and the perfect crystal were last relaxed with four k-points in place of one, which by itself changed their energies by up to 0.02 eV. HSE06 wasn't run in that cell, and its energies at those charges are given the same changes. A still larger cell might move a level by up to as much again, either way. Any other charge takes the change of the nearest one that was repeated.", "As the Fermi level rises through the gap, the defect's charge goes from +1 to 0, then −1, then −2. (+1/0) lies 0.31 eV above the valence-band top and 1.21 eV below the conduction-band bottom. (0/−1) lies 0.58 eV above the valence-band top and 0.93 eV below the conduction-band bottom. (−1/−2) lies 1.01 eV above the valence-band top and 0.50 eV below the conduction-band bottom.", "Counting from the valence-band top, the study from r²SCAN+rVV10's energies, in HSE06's gap of 1.50 eV on r²SCAN's structure, has (+1/0) at 0.32 eV; (0/−1) at 0.68 eV; (−1/−2) at 1.06 eV.", "At a charge of −2, with one unpaired electron and 51% of the atoms' spin on two W, it has 6 Se at 2.56 to 2.99 Å and 2 W at 2.97 to 3.03 Å, where W had 6 Se at 2.52 Å, and lies 0.4 Å off the site. At a charge of −1, it has 6 Se at 2.59 to 3.05 Å and 2 W at 3.02 Å, where W had 6 Se at 2.52 Å, and lies 0.4 Å off the site. At a charge of 0, with one unpaired electron and 65% of the atoms' spin on four Se and one Ag, it has 6 Se at 2.55 to 3.10 Å and 2 W at 3.00 Å, where W had 6 Se at 2.52 Å, and lies 0.5 Å off the site. At a charge of +1, with two unpaired electrons and 80% of the atoms' spin on six Se and one Ag, it has 6 Se at 2.60 to 2.72 Å and 2 W at 3.12 Å, where W had 6 Se at 2.52 Å and 2 W at 3.30 Å, and lies 0.3 Å off the site.", "The defect's own relaxation in HSE06 gained 0.06 eV at +2, 0.01 eV at +1, 0.01 eV at 0, 0.01 eV at −1, 0.02 eV at −2, 0.01 eV at −3, 0.02 eV at −4 and 0.02 eV at −5.", "At a charge of 0 the defect can capture an electron from the conduction-band bottom, which frees 0.93 eV. The atoms then move, by 1.5 amu^½ Å in mass-weighted distance, and give 0.10 eV to phonons, so the emission peaks at 0.83 eV. By the forces that set off that motion, the phonons' mean energy is 22 meV, and so the Huang–Rhys factor is 4.5. That makes the band 0.11 eV wide at half its height in the cold, and 0.18 eV at 300 K. The two states' parabolas cross 1.7 eV up, which is the classical barrier to capture without light. Any error in HSE06's gap passes into these energies. Stiff modes rule the phonons' mean energy, so the Huang–Rhys factor is a lower bound. This isn't the light of a transition within Ag's own d or f shells, which wasn't calculated. This hybrid's light, as it's calculated here, wasn't checked against measurement.", "Each layer's mean position in its plane was held, since in a supercell one defect can make whole layers slide, as it couldn't in a large crystal. Where Ag has a partly filled d or f shell, its levels are less sure, since its starting structures and spins come from semilocal functionals, and a hybrid too can misplace such a shell. No sure result came of the search for a distortion that traps a hole at a charge of −1, so a lower state at a charge of 0 may have been missed."], "on DD-RSH-CAM": ["Our DFT code then relaxed the perfect cell and 15 of the defect's structures in DD-RSH-CAM, on the same lattice but without dispersion forces. The perfect cell's atoms moved by up to 0.01 Å, which gained 0.02 eV, and the defect's structures were given the same moves beforehand. The valence-band top and the gap of 1.51 eV are DD-RSH-CAM's by our DFT code for the crystal's own cell, whose atoms were relaxed likewise, but on a k-mesh and with its symmetry kept. That widened the gap by 0.01 eV. DD-RSH-CAM's share of exact exchange falls from 100% at short range to 8% at long range, which is the inverse of the crystal's electronic permittivity, and is half way between at 0.4 Å. Where a band edge is made of d levels whose shell isn't full, DD-RSH-CAM's gap can be far too wide: by 1 to 3 eV in the monoxides from MnO to NiO (Liu et al., 2020, J. Phys.: Condens. Matter 32, 015502). In our tests it is 0.7 eV too wide in TiO₂, whose shell is empty, and in LiCoO₂, whose cobalt has no moment, it is 6.5 eV where HSE06 gives 4.2.", "At each structure's end our DFT code searched for a lower electronic state, with the net spin free. The atoms were held in that search, so it can miss a state that is lower only once they have moved. For the states that count it found none more than 0.03 eV lower.", "With r²SCAN+rVV10, VASP also relaxed the states that are stable or nearly so in a larger supercell, of 114 atoms whose images lie 14.4 Å apart, and corrected them likewise. That changed their energies by +0.17 eV at +1, +0.15 eV at 0, +0.05 eV at −1, −0.12 eV at −2, −0.20 eV at −3 and −0.37 eV at −4. In that cell they and the perfect crystal were last relaxed with four k-points in place of one, which by itself changed their energies by up to 0.02 eV. DD-RSH-CAM wasn't run in that cell, and its energies at those charges are given the same changes. A still larger cell might move a level by up to as much again, either way. Any other charge takes the change of the nearest one that was repeated.", "As the Fermi level rises through the gap, the defect's charge goes from +1 to 0, then −1, then −2. (+1/0) lies 0.34 eV above the valence-band top and 1.17 eV below the conduction-band bottom. (0/−1) lies 0.58 eV above the valence-band top and 0.93 eV below the conduction-band bottom. (−1/−2) lies 1.01 eV above the valence-band top and 0.50 eV below the conduction-band bottom.", "Counting from the valence-band top, the study from r²SCAN+rVV10's energies, in HSE06's gap of 1.5 eV, has (+1/0) at 0.32 eV; (0/−1) at 0.68 eV; (−1/−2) at 1.06 eV. That puts (+1/0) 1.18 eV, (0/−1) 0.82 eV and (−1/−2) 0.44 eV below HSE06's conduction-band bottom.", "At a charge of −2, with one unpaired electron and 48% of the atoms' spin on two W, it has 6 Se at 2.57 to 2.98 Å and 2 W at 2.98 to 3.04 Å, where W had 6 Se at 2.52 Å, and lies 0.4 Å off the site. At a charge of −1, it has 6 Se at 2.60 to 3.05 Å and 2 W at 3.03 Å, where W had 6 Se at 2.52 Å, and lies 0.4 Å off the site. At a charge of 0, with one unpaired electron and 65% of the atoms' spin on four Se and one Ag, it has 6 Se at 2.56 to 3.10 Å and 2 W at 3.00 Å, where W had 6 Se at 2.52 Å, and lies 0.4 Å off the site. At a charge of +1, with two unpaired electrons and 79% of the atoms' spin on six Se and one Ag, it has 6 Se at 2.61 to 2.72 Å and 2 W at 3.12 Å, where W had 6 Se at 2.52 Å and 2 W at 3.30 Å, and lies 0.3 Å off the site.", "The defect's own relaxation in DD-RSH-CAM gained 0.06 eV at +2, 0.01 eV at +1, 0.02 eV at 0, 0.02 eV at −1, 0.03 eV at −2, 0.02 eV at −3, 0.02 eV at −4 and 0.02 eV at −5.", "At a charge of 0 the defect can capture an electron from the conduction-band bottom, which frees 0.93 eV. The atoms then move, by 1.5 amu^½ Å in mass-weighted distance, and give 0.10 eV to phonons, so the emission peaks at 0.83 eV. By the forces that set off that motion, the phonons' mean energy is 22 meV, and so the Huang–Rhys factor is 4.7. That makes the band 0.11 eV wide at half its height in the cold, and 0.18 eV at 300 K. The two states' parabolas cross 1.7 eV up, which is the classical barrier to capture without light. Any error in DD-RSH-CAM's gap passes into these energies. Stiff modes rule the phonons' mean energy, so the Huang–Rhys factor is a lower bound. This isn't the light of a transition within Ag's own d or f shells, which wasn't calculated. This hybrid's light, as it's calculated here, wasn't checked against measurement.", "Each layer's mean position in its plane was held, since in a supercell one defect can make whole layers slide, as it couldn't in a large crystal. Where Ag has a partly filled d or f shell, its levels are less sure, since its starting structures and spins come from semilocal functionals, and a hybrid too can misplace such a shell. No sure result came of the search for a distortion that traps a hole at a charge of −1, so a lower state at a charge of 0 may have been missed.", "The charge 0 is stable by only 0.12 eV, which is within this method's error, so it may not be stable at all."]}, "run_times": ["HSE06 single point, with a search for lower states, in our DFT code (54 atoms): 301 s on 8 vCPUs (AMD EPYC).", "HSE06 relaxation, with a search for lower states, in our DFT code (54 atoms): 198 s on 8 vCPUs (AMD EPYC).", "HSE06 band edges of the host in our DFT code (6 atoms): 7 s on 16 vCPUs (AMD EPYC).", "HSE06 relaxation of the host's own cell in our DFT code (6 atoms): 26 s on 8 vCPUs (Intel Xeon).", "HSE06 band edges of the host in our DFT code (6 atoms): 41 s on 8 vCPUs (Intel Xeon).", "HSE06 relaxation, with a search for lower states, in our DFT code, 15 runs (54 atoms): 25 to 54 s each on one H200.", "DD-RSH-CAM single point, with a search for lower states, in our DFT code (54 atoms): 548 s on 8 vCPUs (AMD EPYC).", "DD-RSH-CAM relaxation, with a search for lower states, in our DFT code (54 atoms): 205 s on 8 vCPUs (AMD EPYC).", "DD-RSH-CAM band edges of the host in our DFT code (6 atoms): 7 s on 16 vCPUs (AMD EPYC).", "DD-RSH-CAM relaxation of the host's own cell in our DFT code (6 atoms): 17 s on 8 vCPUs (Intel Xeon).", "DD-RSH-CAM band edges of the host in our DFT code (6 atoms): 17 s on 8 vCPUs (AMD EPYC).", "DD-RSH-CAM relaxation, with a search for lower states, in our DFT code, 15 runs (54 atoms): 27 to 89 s each on one H200.", "HSE06 single point, with a search for lower states, in our DFT code (54 atoms): 10 s on one H200.", "DD-RSH-CAM single point, with a search for lower states, in our DFT code (54 atoms): 14 s on one H200.", "HSE06 single point of a reference in our DFT code, 2 runs (1 atoms): 9 to 14 s each on 8 vCPUs (AMD EPYC).", "r²SCAN+rVV10 single point, with a search for lower states, in our DFT code, 5 runs (54 atoms): 109 to 521 s each on 8 vCPUs (AMD EPYC, Intel Xeon).", "r²SCAN+rVV10 single point of a reference in our DFT code, 2 runs (1 atoms): 3 to 4 s each on 8 vCPUs (AMD EPYC).", "G₀W₀ of the host in our DFT code (6 atoms): 12 s on 16 vCPUs (AMD EPYC).", "G₀W₀ of a doped supercell in our DFT code (54 atoms): 80 s on 16 vCPUs (AMD EPYC)."]}